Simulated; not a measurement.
{"formula": "Sc2C", "space_group": "P-31m", "property": "relaxed structure and formation energy", "method": {"name": "r²SCAN", "program": "dft", "known_error": "On alloys and other crystals with few anions or none in our tests, it missed measured formation enthalpies by 0.05 eV per atom and volumes by 1.5% on average. Its competing phases and elements may have used any of our builds. Put on one zero, their energies agreed within 0.13 meV per atom in nine of ten, but about one magnetic run in fifty ended in another state."}, "notes": ["A learned potential took the relaxation's first steps, and DFT finished it. No distortion of lower symmetry was looked for, except any that an order of spins or orbitals brings, so the crystal may be unstable against one.", "The hull is built from a list of measured and predicted phases of these elements, in the same method. Most of those were relaxed by a learned potential and then loosely by DFT, which in a few left the potential's cell as it was.", "In our tests the cohesive energies of 22 transition metals missed by 0.4 eV per atom on average, and a compound carries its elements' errors in proportion.", "The states at the Fermi level are averaged over about 0.1 eV.", "A label such as C1 counts that element's sites, in the structure's order.", "The formation energy is relative to hcp Sc (ferromagnetic in r²SCAN, unlike the real metal; the moments lower that metal by about 40 meV per Sc atom) and graphite."], "caution": "Some of these results are doubtful; see the notes after them.", "structure": {"cell": {"a": 5.662, "c": 5.447}, "sites": [["Sc", "6k", 0.3321, 0, 0.2595], ["C", "1a", 0, 0, 0], ["C", "2d", "1/3", "2/3", 0.5]], "relaxed_in": "r²SCAN", "before_relaxation": {"source": "a calculated one from the Alexandria database", "space_group": "P-31m", "cell": {"a": 5.679, "c": 5.44}, "sites": [["Sc", "6k", 0.3325, 0, 0.2595], ["C", "1a", 0, 0, 0], ["C", "2d", "1/3", "2/3", 0.5]]}}, "values": {"formation_energy_eV_per_atom": -0.466, "energy_above_hull_meV_per_atom": 112, "cohesive_energy_eV_per_atom": 5.69, "band_gap_eV": 0.0, "states_at_fermi_level_per_eV_per_atom": 0.62, "unenhanced_sommerfeld_coefficient_mJ_per_K2_per_mol_of_atoms": 1.45, "density_g_per_cm3": 3.36, "volume_Å3_per_atom": 16.8, "magnetic_order": "ferromagnetic", "kind_of_order_is_decided_in_this_method": false, "net_moment_μB_per_formula_unit": 0.1, "dimensions_of_bonding": 3, "is_polar": false, "nearest_neighbours_Å": {"Sc–C": 2.3}, "neighbours": {"Sc": "3 C (2 at 2.30 and 1 at 2.35 Å) and 12 Sc at 3.22 to 3.41 Å", "C1": "6 Sc at 2.35 Å [CSc₆ octahedron]", "C2": "6 Sc at 2.30 Å [CSc₆ octahedron]"}, "lowest_mixture_of_other_formulas": [{"formula": "Sc4C3", "space_group": "I-43d", "share_of_atoms": 0.778, "formation_energy_eV_per_atom": -0.641, "structure_is_from": "the Materials Project"}, {"formula": "Sc", "share_of_atoms": 0.222}], "energy_above_that_mixture_meV_per_atom": 32}, "notes_on_the_results": {"notes": ["Its moments are too faint for the states to be ranked, so the kind of order isn't decided.", "Through its 3 C, Sc shares an edge with 1 Sc, and corners with 13 Sc (Sc–C–Sc 88 to 180°).", "The crystal lies 112 meV per atom above another structure of this formula, one built by analogy with a form of Lu₂C, in space group R-3m. That structure has a formation energy of −0.579 eV per atom and 17.7 Å³ per atom, and is listed with 3 atoms in its primitive cell. On its own mesh of k-points, that structure's gap is zero in r²SCAN.", "DFT often gives a metal weak moments that the real one lacks, so this one's may not be real."]}, "run_times": {"relaxation_and_ground_state": ["The learned potential PET-MAD, first guess at the structure, which DFT may not use (9 atoms): 10 s on 4 vCPUs (AMD EPYC).", "r²SCAN single point, 6 runs (9 atoms): from 12 s (7×7×7 k-mesh, light settings) to 33 s (392 k-points, spin-polarised, light settings) on 4 vCPUs (Intel Xeon), summing to 2.3 min.", "r²SCAN single point, 5 runs (spin-polarised): from 12 s (18 atoms, 196 k-points, light settings) to 25 s (9 atoms, 7×7×7 k-mesh, light settings) on 16 vCPUs (Intel Xeon), summing to 90 s.", "r²SCAN relaxation (9 atoms, 7×7×7 k-mesh, spin-polarised, 4 steps): 22 s on 16 vCPUs (Intel Xeon).", "r²SCAN single point with band energies (9 atoms, 9×9×9 k-mesh, bands at 176 k-points, spin-polarised): 16 s on 16 vCPUs (Intel Xeon).", "Together these used 44 vCPU-minutes."]}}